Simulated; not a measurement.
{"formula": "ZrAgGa", "space_group": "P-62m", "property": "relaxed structure and formation energy", "method": {"name": "r²SCAN", "program": "dft", "known_error": "On alloys and other crystals with few anions or none in our tests, it missed measured formation enthalpies by 0.05 eV per atom and volumes by 1.5% on average. Its competing phases and elements may have used any of our builds. Put on one zero, their energies agreed within 0.13 meV per atom in nine of ten, but about one magnetic run in fifty ended in another state."}, "notes": ["A learned potential took the relaxation's first steps, and DFT finished it. No distortion of lower symmetry was looked for, except any that an order of spins or orbitals brings, so the crystal may be unstable against one.", "The hull is built from a list of measured and predicted phases of these elements, in the same method. Most of those were relaxed by a learned potential and then loosely by DFT, which in a few left the potential's cell as it was.", "In our tests the cohesive energies of 22 transition metals missed by 0.4 eV per atom on average, and a compound carries its elements' errors in proportion.", "The states at the Fermi level are averaged over about 0.1 eV.", "A label such as Ga1 counts that element's sites, in the structure's order.", "The formation energy is relative to ω-Zr (lower in r²SCAN than its usual form), fcc Ag and α-Ga."], "structure": {"cell": {"a": 6.862, "c": 4.022}, "sites": [["Zr", "3f", 0.4231, 0, 0], ["Ag", "3g", 0.7501, 0, 0.5], ["Ga", "1a", 0, 0, 0], ["Ga", "2d", "1/3", "2/3", 0.5]], "relaxed_in": "r²SCAN", "before_relaxation": {"source": "a calculated one from the Alexandria database", "space_group": "P-62m", "cell": {"a": 6.932, "c": 4.023}, "sites": [["Zr", "3f", 0.4217, 0, 0], ["Ag", "3g", 0.7489, 0, 0.5], ["Ga", "1a", 0, 0, 0], ["Ga", "2d", "1/3", "2/3", 0.5]]}}, "values": {"formation_energy_eV_per_atom": -0.408, "energy_above_hull_meV_per_atom": 75, "cohesive_energy_eV_per_atom": 4.21, "band_gap_eV": 0.0, "states_at_fermi_level_per_eV_per_atom": 0.28, "unenhanced_sommerfeld_coefficient_mJ_per_K2_per_mol_of_atoms": 0.65, "density_g_per_cm3": 8.17, "volume_Å3_per_atom": 18.22, "magnetic_order": "none", "dimensions_of_bonding": 3, "is_polar": false, "nearest_neighbours_Å": {"Ag–Ga": 2.62, "Zr–Ga": 2.87}, "neighbours": {"Zr": "5 Ga (4 at 2.87 and 1 at 2.90 Å), 6 Ag (2 at 3.01 and 4 at 3.23 Å) and 4 Zr at 3.55 Å", "Ag": "4 Ga (2 at 2.62 and 2 at 2.64 Å), 2 Ag at 2.97 Å and 6 Zr (2 at 3.01 and 4 at 3.23 Å)", "Ga1": "6 Ag at 2.64 Å and 3 Zr at 2.90 Å", "Ga2": "3 Ag at 2.62 Å and 6 Zr at 2.87 Å"}, "shortest_distances_of_other_pairs_Å": {"Ga–Ga": 3.96}, "lowest_mixture_of_other_formulas": [{"formula": "ZrGa", "space_group": "I4_1/amd", "share_of_atoms": 0.667, "formation_energy_eV_per_atom": -0.724, "structure_is_from": "the Materials Project"}, {"formula": "Ag", "share_of_atoms": 0.333}], "energy_above_that_mixture_meV_per_atom": 75}, "notes_on_the_results": {"notes": ["Another structure of this formula, one built by analogy with a form of ZrAuGa, in space group P-6m2, lies 46 meV per atom above the crystal.", "No lower state came from starting with parallel spins.", "Its electrons could fill whole bands, but these overlap the next by at least 0.70 eV."]}, "run_times": {"relaxation_and_ground_state": ["The learned potential PET-MAD, first guess at the structure, which DFT may not use (9 atoms): 11 s on 4 vCPUs (AMD EPYC).", "r²SCAN single point, 5 runs (9 atoms): from 9 s (225 k-points, light settings) to 20 s (588 k-points) on 4 vCPUs (AMD EPYC), summing to 74 s.", "r²SCAN relaxation (9 atoms, 324 k-points, 5 steps): 25 s on 4 vCPUs (AMD EPYC).", "r²SCAN single point with band energies (9 atoms, 360 k-points, bands at 134 k-points): 14 s on 16 vCPUs (AMD EPYC).", "Together these used 11 vCPU-minutes."]}}